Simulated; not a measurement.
{"formula": "La2O(CN2)2", "space_group": "C2/c", "property": "electric field gradients and quadrupole couplings", "method": {"name": "r²SCAN", "program": "dft", "known_error": "In our tests on 74 crystals, 83 quadrupole couplings of various elements lay typically 10% from the measured ones, and within 25% four times in five, though small ones can be far off."}, "notes": ["The gradients are for atoms at rest. Vzz is the tensor's principal value of largest size. A coupling is the size of eQVzz/h, for the isotope's tabulated quadrupole moment Q (Stone, IAEA, INDC(NDS)-0833, 2021). A site's number counts its element's sites in the structure's order.", "The remaining notes are on the crystal's structure and ground state.", "The gap in r²SCAN is typically 20 to 30% too narrow, by our tests."], "caution": "Some of these results are doubtful; see the notes after them.", "structure": {"cell": {"a": 13.54, "b": 6.261, "c": 6.108, "beta": 104.75}, "sites": [["La", "8f", 0.1006, 0.2145, 0.0753], ["C", "8f", 0.1526, 0.2737, 0.6116], ["O", "4e", 0, 0.974, 0.25], ["N", "8f", 0.0922, 0.3823, 0.4704], ["N", "8f", 0.2084, 0.1583, 0.7524]], "relaxed_in": "r²SCAN", "starting_structure": "a measured one from the Crystallography Open Database"}, "values": {"sites": {"La": {"Vzz_1e21_V_per_m2": -12.7, "asymmetry": 0.81, "isotope": "139La", "quadrupole_coupling_size_MHz": 63.2, "highest_NQR_line_MHz": 12.6}, "C": {"Vzz_1e21_V_per_m2": -4.09, "asymmetry": 0.07}, "O": {"Vzz_1e21_V_per_m2": -0.98, "asymmetry": 0.15, "isotope": "17O", "quadrupole_coupling_size_MHz": 0.609, "highest_NQR_line_MHz": 0.182}, "N1": {"Vzz_1e21_V_per_m2": 1.33, "asymmetry": 0.2, "Vzz_axis": "towards a neighbouring C", "isotope": "14N", "quadrupole_coupling_size_MHz": 0.655, "highest_NQR_line_MHz": 0.525}, "N2": {"Vzz_1e21_V_per_m2": -0.96, "asymmetry": 0.62, "Vzz_axis": "at 73° to its shortest bond (to C)", "isotope": "14N", "quadrupole_coupling_size_MHz": 0.477, "highest_NQR_line_MHz": 0.431}}}, "ground_state": {"method": "r²SCAN", "program": "dft", "energy_above_hull_meV_per_atom": 0, "magnetic_order": "none"}, "notes_on_the_results": {"notes": ["By Löwdin's projections, N1's p orbital along the axis of Vzz holds 1.32 electrons, and the two across it 1.38 each on average; N2's p orbital along the axis of Vzz holds 1.38 electrons, and the two across it 1.35 each on average. These counts move charge from anions to cations, so they compare only between sites with like neighbours, and to about 0.03 electron. So small an imbalance says little about the gradient.", "Where the asymmetry is near 1, Vzz's sign and axis say little."]}, "run_times": {"this_property": ["r²SCAN single point with electric field gradients (18 atoms, 144 k-points): 6 s on 16 vCPUs (AMD EPYC).", "r²SCAN single point (18 atoms, 144 k-points): 10 s on 16 vCPUs (Intel Xeon).", "Together these used 4.3 vCPU-minutes."]}}